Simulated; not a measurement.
{"formula": "K2SO4", "space_group": "Pnma", "property": "the elastic constants, and the bulk, shear and Young's moduli", "method": {"name": "small strains, starting from the crystal as relaxed in BLYP", "program": "our DFT code", "run_in": "BLYP", "as_run": ["Our DFT code strained the relaxed crystal, in BLYP."], "in_general": "The cell is strained slightly along each independent direction, its atoms are relaxed, and the elastic constants are read from the stresses, in the ground state's own method and magnetic order. The moduli are Hill's means for a dense polycrystal at 0 K. They say how a perfect crystal gives at first, and nothing of when it yields or breaks. Our DFT code, VASP or ABINIT gives the forces and stresses, and our own scripts fit the constants to them. Outside our DFT code they also relax the atoms, and they correct VASP's stress for its cutoff."}, "notes": ["Our DFT code strained the relaxed crystal, in BLYP."], "structure": {"cell": {"a": 7.679, "b": 5.984, "c": 10.382}, "sites": [["K", "4c", -0.0042, 0.25, 0.2049], ["K", "4c", 0.3217, 0.25, 0.9215], ["S", "4c", 0.2738, 0.25, 0.5858], ["O", "4c", 0.1863, 0.25, 0.455], ["O", "4c", 0.4673, 0.25, 0.5702], ["O", "8d", 0.2175, 0.0441, 0.6586]], "relaxed_in": "BLYP", "starting_structure": "a measured one from the Crystallography Open Database"}, "values": {"bulk_modulus_in_GPa": 22, "shear_modulus_in_GPa": 11, "Young's_modulus_in_GPa": 29}, "notes_on_the_results": {"notes": ["Elastic constants in GPa (atoms relaxed under strains of about 1%, x along a and y in the plane of a and b): C₁₁ = 38.9, C₁₂ = 12.3, C₁₃ = 11.2, C₂₂ = 39.3, C₂₃ = 17.2, C₃₃ = 37.2, C₄₄ = 5.6, C₅₅ = 13.2, C₆₆ = 15.8.", "A polycrystal, by Hill's mean: bulk modulus 21.8 GPa, shear modulus 11.1 GPa, Young's modulus 28.6 GPa, Poisson's ratio 0.28."]}, "run_times": {"this_calculation": ["Our DFT code, BLYP relaxation in a fixed cell for the elastic constants, 7 runs (28 atoms, 54 k-points): from 10 s (3 steps) to 49 s (9 steps) on 16 vCPUs (AMD EPYC), summing to 4.0 min."]}}